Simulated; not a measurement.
{"formula": "SrCaCo(PO4)2", "space_group": "P-1", "property": "band gap and magnetic moments under pressure", "method": {"name": "r²SCAN+U (U = 2.3 eV on Co), from cells of slightly less and more volume with the shape and atoms relaxed, at 0 K", "program": "dft", "known_error": "In our tests of r²SCAN on nine mostly stiff crystals without moments, the gap's dE/d ln V was on average 1.0 eV from the measured one and its dE/dP 7 meV per GPa, though a soft crystal's error per GPa can be many times that, and those tests say nothing of a magnet's slopes."}, "notes": ["The remaining notes are on the crystal's structure and ground state.", "In our tests on oxides, the gap in r²SCAN with a U missed measured ones by 0.5 eV on average, and was about as often too wide as too narrow.", "r²SCAN+U can choose the wrong magnetic order, or give one to a crystal that really has none."], "caution": "Some of these results are doubtful; see the notes after them.", "values": {"gap_slope_with_pressure_meV_per_GPa": -9.8, "gap_slope_with_log_volume_eV": 0.8, "least_direct_gap_slope_with_log_volume_eV": 0.84, "log_moment_slope_with_log_volume": 0.0, "hydrostatic_bulk_modulus_GPa": 81.9}, "structure": {"cell": {"a": 5.607, "b": 6.901, "c": 9.411, "alpha": 109.17, "beta": 101.04, "gamma": 99.08}, "sites": [["Sr", "2i", 0.24, 0.1914, 0.4391], ["Ca", "2i", 0.5066, 0.416, 0.1604], ["Co", "2i", 0.1361, 0.8477, 0.0629], ["P", "2i", 0.1088, 0.5816, 0.2785], ["P", "2i", 0.3354, 0.0374, 0.7993], ["O", "2i", 0.0681, 0.4126, 0.1134], ["O", "2i", 0.1184, 0.454, 0.6579], ["O", "2i", 0.122, 0.9683, 0.87], ["O", "2i", 0.1565, 0.8001, 0.2661], ["O", "2i", 0.2344, 0.9959, 0.6279], ["O", "2i", 0.3459, 0.554, 0.3778], ["O", "2i", 0.4592, 0.0884, 0.1807], ["O", "2i", 0.4687, 0.2719, 0.8986]], "relaxed_in": "r²SCAN+U (U = 2.3 eV on Co)", "starting_structure": "a calculated one from the Materials Project"}, "ground_state": {"method": "r²SCAN+U", "program": "dft", "energy_above_hull_meV_per_atom": 18, "band_gap_eV": 3.62, "magnetic_order": "antiferromagnetic"}, "notes_on_the_results": {"notes": ["With 2% less and more volume (steps of 0.02 in ln V), and the shape and atoms relaxed, in the same magnetic order, the pressure changes by +1.72 and −1.56 GPa, which is a bulk modulus of 81.9 GPa. Each 1% of volume changes a by 0.41%, b by 0.28% and c by 0.40%, and the angles too.", "The r²SCAN+U gap changes by −17 meV when squeezed and by +15 meV when stretched, so dE/d ln V is 0.80 eV and dE/dP is −9.8 meV per GPa.", "The least direct gap changes by −17 meV when squeezed and by +16 meV when stretched, so its dE/d ln V is 0.84 eV and its dE/dP is −10.2 meV per GPa.", "The integral of the spin density's size, which is 0.23 μB per atom, changes by −0.01% when squeezed and by +0.01% when stretched, so d ln m/d ln V is 0.00.", "A slope of under 1 eV in the volume is within the method's error, so even its sign is unsure."]}, "run_times": {"this_property": ["r²SCAN+U relaxation in a fixed cell, 9 runs (52 atoms, 64 k-points, spin-polarised): from 93 s (4 steps) to 6.1 min (6 steps) on 16 vCPUs, summing to 24 min.", "r²SCAN+U single point with band energies, 3 runs (52 atoms, 64 k-points, bands at 64 k-points, spin-polarised): 76 to 92 s each on 16 vCPUs (AMD EPYC), summing to 4.1 min.", "Together these used 7.6 vCPU-hours."]}}